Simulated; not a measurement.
{"title": "Co-reactant's ligand exchange, on α-cristobalite SiO₂(101) with 4.9 single silanols per nm²: first BCl₃ binds at O–H and loses Cl as HCl; and in this step H₂O₂ replaces the grafted group's Cl with OOH, releasing HCl", "sort": "co-reactant's ligand exchange", "process": "Steps of this sort occur in a co-reactant's half-cycle of atomic layer deposition. These molecules and this surface are one of many combinations that were calculated for comparison, and need not be a working process.", "equation": "O–BCl₂* + H₂O₂ → O–BCl(OOH)* + HCl", "notation": "A star marks what is bound to the surface. The atoms before a grafted atom count the surface's hydrogens that its ligands have taken, and it may be bonded to more.", "surface": "α-cristobalite SiO₂(101) with 4.9 single silanols per nm², carrying the product of O–H* + BCl₃ → O–BCl₂* + HCl. Its B atom is bonded to one O of the face's own", "molecules": ["BCl₃, boron trichloride", "H₂O₂, hydrogen peroxide", "HCl, hydrogen chloride"], "series": [{"series": "on α-cristobalite SiO₂(101) with 4.9 single silanols per nm²: first MCl₃ binds at O–H and loses Cl as HCl; and in this step H₂O₂ replaces the grafted group's Cl with OOH, releasing HCl", "what_changes": "the central atom M", "here": "B"}, {"series": "on α-cristobalite SiO₂(101) with 4.9 single silanols per nm²: first BCl₃ binds at O–H and loses Cl as HCl; and in this step HY replaces the grafted group's Cl with Y, releasing HCl", "what_changes": "the molecule HY", "here": "H₂O₂"}], "method": {"slab": "The slab was cut from the bulk crystal, with two sheets of tetrahedra. Its lowest layers are held at the bulk's places, and their cut bonds are capped with H. Its top was annealed with the learned potential PET-MAD-S 1.6, and r²SCAN+rVV10 then chose among several forms. The cell has r²SCAN+rVV10's own lattice constants. For this record DFT relaxed all but the 40 held atoms of the slab's 114 (BSi₃₂H₁₅O₆₄Cl₂), in a periodic cell of 12.86 by 12.86 Å at 99° (1.63 nm²) that is 25 Å high. Any DFT that went into making the slab beforehand, as for its lattice constants, was done in our DFT code, another plane-wave PAW code.", "dft": "Plane-wave PAW DFT in VASP 6.6.1, with a cutoff of 500 eV, the Γ point alone, Gaussian smearing of 0.01 eV and a dipole correction. Each gas is one molecule in a box, at the same cutoff. The PAW datasets are VASP's B_GW, Cl_h, H_GW, O_GW_new and Si, whose projectors are applied in real space on slabs. Structures were converged on r²SCAN+rVV10's own forces, to 0.03 eV/Å unless a doubt says otherwise, by our optimiser, in which a learned potential only chooses the next point. Each energy is then a single point from a fresh start, with its total moment held at a whole number. Where a closed shell on a slab had orbitals that polarise easily, or a narrow gap, a start with opposed moments was tried too, and a triplet if that won, if the gap was narrow or, in r²SCAN+rVV10, if one atom had filled and empty levels close together. A molecule with a small gap was tried at other total moments. Other methods began from r²SCAN+rVV10's moments, and on a slab kept an open shell's total. The lowest state is given, and that search can miss a lower one. The values in HSE06-D3(BJ), rev-vdW-DF2 and RPBE are such single points on r²SCAN+rVV10's structures, and not those methods' own minima or saddles. RPBE has no dispersion term, so can put a state that dispersion binds, as it does a large adsorbed molecule, far too high. The values on a finer k-mesh are single points on the same structures. Short launches in RPBE start each run, seed its spins, and print the charges of r²SCAN+rVV10's orbitals, which they then hold still. Their energies and forces, of which VASP can warn, aren't used.", "search": "Paths were searched with the potential PET-MAD (PET-MAD-S 1.6, learned from r²SCAN without spin), with D3(BJ) added. From 6 choices of reacting atoms it relaxed 196 poses with the bonds half made, tried to climb from 32 of them to saddles, and drove the bonds from 20 other starts, and found 38 paths, repeats included. The choices were of these sorts: at the grafted B, with the molecule's hydrogen going straight to the Cl; at the grafted B, with the molecule's proton passed on by an OH bonded to one Si. A second learned potential made 159 further searches for saddles and relaxed 200 poses of the adsorbed gas. 9 of the lowest paths were then tried in DFT. The record gives one that runs downhill from the gas if there is one, and otherwise the lowest, preferring those without side reactions. Each saddle has a negative curvature in DFT, and was followed down on both sides. A lower path, or another reaction altogether, may exist. Any barrier between the gas and the path's start wasn't searched for in DFT.", "clusters": "A value “on a cluster” is the slab's in HSE06-D3(BJ), plus the named method's less HSE06-D3(BJ)'s on H7BCl2O4Si, which is cut from each structure around the reacting atoms, with H on its 4 cut bonds. A gas is its own cluster. Those runs are PySCF's, all-electron and scalar-relativistic (X2C), with density fitting and no counterpoise correction. The functionals are in x2c-TZVPPall with added diffuse functions, and the VV10 and rVV10 terms are evaluated on densities that were converged without them. CCSD(T) is on restricted Hartree–Fock orbitals in x2c-TZVPPall, with a frozen core, and without the empty natural orbitals that MP2 and HSE06 hardly fill. MP2 adds those orbitals and the step to x2c-QZVPPall with diffuse functions, without extrapolating. Whatever the cluster leaves out, such as most of a molecule's binding by dispersion, stays the hybrid's. As a test of the cut, the change from r²SCAN+rVV10 to HSE06-D3(BJ) in the barrier differs by 0.00 eV between cluster and slab, or 1% of that value. In six other cases, ωB97M-V's values on a cluster lay a mean 0.07 eV (6%) from its values on the whole slab in our DFT code, mostly binding more, and 0.19 eV (25%) for one adsorption.", "zero_point_terms": "They are harmonic, from the vibrations of 11 atoms at and around the reacting bonds, with all the others held. Each is for r²SCAN+rVV10's own states, and needn't suit a method whose value is between others. DFT's are from central differences of 0.03 Å, which soften the turning of an X–H, so that a free H₂'s or HF's reads up to about 200i cm⁻¹. "}, "known_errors": ["This sort of step missed our check against measurements. Against 4 measured apparent activation energies, of silanes with silica's OH and of water with Al–CH₃, with zero-point terms added, r²SCAN+rVV10 was off by 0.27 eV on average (31% of their mean size), and too low in 2. On the same structures the error was 0.26 eV (30%) in HSE06-D3(BJ), 0.28 eV (33%) in rev-vdW-DF2, 0.48 eV (56%) in RPBE. Of 5 differences over 0.3 eV between those cases, r²SCAN+rVV10 had the right sign in 3, and was off by 0.45 eV (55%) on average. One reference was measured in supercritical CO₂, and one is our slope through two measured rates. No barrier of a metal precursor, or on a nitride, was checked. As a rough test of energies, one molecule's ligand exchanges in r²SCAN+rVV10 released this share of a whole cycle's measured heat, which includes the film's condensation: 72% for Al₂O₃. These checks, and any counts of repeated searches, are from calculations in our DFT code, another code. On our DFT code's structures for 81 cases, VASP's barriers and energies differed from that code's by a mean 0.016 eV in r²SCAN+rVV10 (1.4% of their mean size), by 0.009 eV or less in HSE06-D3(BJ) and RPBE (under 1%), and by 0.031 eV in rev-vdW-DF2 (3%). In the 38 quickest of 64 cases that were repeated whole, r²SCAN+rVV10's values differed by a median 0.013 eV (1%). But three of those searches ended with another path or site, and had values up to fourfold, or 1.5 eV, apart.", "In 97 random steps of this kind, searched with one potential, a second search with twice the tries found a path more than 0.1 eV lower, or one with no barrier, in 16, where barriers averaged 0.9 eV. Three slower ones hadn't ended, and neither search can find a mechanism that wasn't among its routes.", "In our DFT code, a finer k-mesh moved barriers and reaction energies by under 0.01 eV on average (under 1%), and by 0.17 eV at most.", "Energies are electronic ones, extrapolated to no smearing, with no zero-point, thermal or entropy terms and no spin–orbit coupling. They hold for this slab and coverage, and the slab's size wasn't varied for this case."], "reacting_bonds": {"site_and_mechanism": "at the grafted B, with the molecule's proton passed on by an OH bonded to one Si", "bonds_to_form": ["B112–O115", "H117–O104", "H108–Cl113"], "bonds_to_break": ["O115–H117", "O104–H108"], "bonds_free_to_break_or_stay": ["B112–Cl113"]}, "outcome": "One saddle was found on the path. The path's largest rise is from the path's end to the products apart.", "values": [{"quantity": "barrier", "definition": "The energy of the saddle less that of the path's start.", "eV": {"r²SCAN+rVV10": 0.31, "CCSD(T) on a cluster": 0.51, "HSE06-D3(BJ)": 0.38, "rev-vdW-DF2": 0.28, "RPBE": 0.32, "ωB97M-V on a cluster": 0.47, "r²SCAN+rVV10 on a finer k-mesh": 0.31}, "agreement": "The slab's 3 methods with dispersion span 0.10 eV, or 32% of r²SCAN+rVV10's value.", "zero_point_term_to_add_eV": {"r²SCAN+rVV10": -0.1}}, {"quantity": "saddle's energy from the gas", "definition": "The energy of the saddle less that of the reactants apart. It's negative where the saddle lies below the gas's level.", "eV": {"r²SCAN+rVV10": -0.58, "CCSD(T) on a cluster": -0.26, "HSE06-D3(BJ)": -0.41, "rev-vdW-DF2": -0.52, "RPBE": 0.18, "ωB97M-V on a cluster": -0.3, "r²SCAN+rVV10 on a finer k-mesh": -0.58}, "agreement": "The slab's 3 methods with dispersion agree on the sign, and span 0.17 eV, or 29% of r²SCAN+rVV10's value. RPBE, without dispersion, has the opposite sign to r²SCAN+rVV10.", "zero_point_term_to_add_eV": {"r²SCAN+rVV10": 0.0}}, {"quantity": "reverse barrier", "definition": "The energy of the saddle less that of the path's end.", "eV": {"r²SCAN+rVV10": 0.4, "CCSD(T) on a cluster": 0.61, "HSE06-D3(BJ)": 0.46, "rev-vdW-DF2": 0.4, "RPBE": 0.66, "ωB97M-V on a cluster": 0.55, "r²SCAN+rVV10 on a finer k-mesh": 0.4}, "agreement": "The slab's 3 methods with dispersion span 0.06 eV, or 15% of r²SCAN+rVV10's value.", "zero_point_term_to_add_eV": {"r²SCAN+rVV10": -0.02}}, {"quantity": "largest rise", "definition": "Each method's own largest rise from one state to a later one, between the reactants and the products, among the states that it calculated. In r²SCAN+rVV10 it's from the path's end to the products apart.", "eV": {"r²SCAN+rVV10": 0.52, "CCSD(T) on a cluster": 0.51, "HSE06-D3(BJ)": 0.49, "rev-vdW-DF2": 0.49, "RPBE": 0.32, "ωB97M-V on a cluster": 0.47, "r²SCAN+rVV10 on a finer k-mesh": 0.52}, "agreement": "The slab's 3 methods with dispersion span 0.03 eV, or 6% of r²SCAN+rVV10's value.", "zero_point_term_to_add_eV": {"r²SCAN+rVV10": -0.06}}, {"quantity": "adsorption energy", "definition": "The energy of the path's start less that of the reactants apart. It's negative where the gas binds. In that state B112–O115 formed already, though none of the step's bonds has parted. Only places near the reacting sites were searched.", "eV": {"r²SCAN+rVV10": -0.89, "CCSD(T) on a cluster": -0.77, "HSE06-D3(BJ)": -0.79, "rev-vdW-DF2": -0.8, "RPBE": -0.14, "ωB97M-V on a cluster": -0.77, "r²SCAN+rVV10 on a finer k-mesh": -0.89}, "agreement": "The slab's 3 methods with dispersion agree on the sign, and span 0.10 eV, or 11% of r²SCAN+rVV10's value. RPBE, without dispersion, has the same sign as r²SCAN+rVV10.", "zero_point_term_to_add_eV": {"r²SCAN+rVV10": 0.1}}, {"quantity": "reaction energy", "definition": "The energy of the products apart less that of the reactants apart. It's negative where the step releases energy. The surface after was relaxed from this path's end, and may not be in its lowest form.", "eV": {"r²SCAN+rVV10": -0.46, "CCSD(T) on a cluster": -0.44, "HSE06-D3(BJ)": -0.37, "rev-vdW-DF2": -0.42, "RPBE": -0.35, "ωB97M-V on a cluster": -0.4, "r²SCAN+rVV10 on a finer k-mesh": -0.46}, "agreement": "The slab's 3 methods with dispersion agree on the sign, and span 0.09 eV, or 20% of r²SCAN+rVV10's value. RPBE, without dispersion, has the same sign as r²SCAN+rVV10.", "zero_point_term_to_add_eV": {"r²SCAN+rVV10": -0.04}}, {"quantity": "reaction energy to the lowest product found", "definition": "The same equation's energy, to the lowest product of a separate search over sites and conformers, which a learned potential proposed and DFT relaxed. No path to that product was calculated. This case's series take this value. Its route or site, before it relaxed: at the grafted B, with the molecule's hydrogen going straight to the Cl. In it B112 is bonded to O98, O115 and Cl114; O115 is bonded to B112 and O116.", "eV": {"r²SCAN+rVV10": -0.74, "HSE06-D3(BJ)": -0.66, "rev-vdW-DF2": -0.72, "RPBE": -0.59, "r²SCAN+rVV10 on a finer k-mesh": -0.74}, "agreement": "The slab's 3 methods with dispersion agree on the sign, and span 0.08 eV, or 11% of r²SCAN+rVV10's value. RPBE, without dispersion, has the same sign as r²SCAN+rVV10."}, {"quantity": "reaction energy before anything leaves", "definition": "The energy of the path's end less that of the reactants apart.", "eV": {"r²SCAN+rVV10": -0.98, "CCSD(T) on a cluster": -0.87, "HSE06-D3(BJ)": -0.87, "rev-vdW-DF2": -0.92, "RPBE": -0.48, "ωB97M-V on a cluster": -0.85, "r²SCAN+rVV10 on a finer k-mesh": -0.98}, "agreement": "The slab's 3 methods with dispersion agree on the sign, and span 0.11 eV, or 11% of r²SCAN+rVV10's value. RPBE, without dispersion, has the same sign as r²SCAN+rVV10.", "zero_point_term_to_add_eV": {"r²SCAN+rVV10": 0.02}}, {"quantity": "desorption energy of what leaves", "definition": "The energy of the products apart less that of the path's end. It includes the surface's relaxation afterwards, and no barrier to it was searched for.", "eV": {"r²SCAN+rVV10": 0.52, "CCSD(T) on a cluster": 0.43, "HSE06-D3(BJ)": 0.49, "rev-vdW-DF2": 0.49, "RPBE": 0.13, "ωB97M-V on a cluster": 0.45, "r²SCAN+rVV10 on a finer k-mesh": 0.52}, "agreement": "The slab's 3 methods with dispersion agree on the sign, and span 0.03 eV, or 6% of r²SCAN+rVV10's value. RPBE, without dispersion, has the same sign as r²SCAN+rVV10.", "zero_point_term_to_add_eV": {"r²SCAN+rVV10": -0.06}}], "rate_constants": {"about": "log₁₀ of rates in s⁻¹ over one saddle at one site, by harmonic transition-state theory. Each takes its method's energies, and r²SCAN+rVV10's quantum vibrations of the atoms that the zero-point terms cover, with those under 50 cm⁻¹ raised to that. The spread is that of the methods with dispersion. It isn't the whole error, since tunnelling, other paths, anharmonic motion and the other atoms' entropy are left out. None is given where a barrier is too low for the theory, or from a molecule that the method binds by under 3kT. They haven't been checked against measurements, and aren't rates of growth or etching.", "tables": [{"of": "From the gas over the saddle. It's for a free site and an ideal gas at 1 Torr, and holds while adsorbed molecules mostly desorb again. None is given where they would mostly fill the site. The products lie above this saddle, so the whole step can be far slower.", "rates": [{"celsius": 100, "log10_per_second": {"r²SCAN+rVV10": null, "CCSD(T) on a cluster": 3.6, "HSE06-D3(BJ)": null, "rev-vdW-DF2": null, "RPBE": -2.4, "ωB97M-V on a cluster": 4.2}}, {"celsius": 200, "log10_per_second": {"r²SCAN+rVV10": null, "CCSD(T) on a cluster": 2.7, "HSE06-D3(BJ)": 4.2, "rev-vdW-DF2": null, "RPBE": -2.0, "ωB97M-V on a cluster": 3.2}}, {"celsius": 300, "log10_per_second": {"r²SCAN+rVV10": null, "CCSD(T) on a cluster": 2.1, "HSE06-D3(BJ)": 3.4, "rev-vdW-DF2": 4.4, "RPBE": -1.7, "ωB97M-V on a cluster": 2.5}}, {"celsius": 400, "log10_per_second": {"r²SCAN+rVV10": 4.2, "CCSD(T) on a cluster": 1.8, "HSE06-D3(BJ)": 2.9, "rev-vdW-DF2": 3.7, "RPBE": -1.5, "ωB97M-V on a cluster": 2.1}, "spread_in_decades": 2.4}]}, {"of": "From the path's start over the saddle. The molecule can desorb instead, so this doesn't rank gases by how readily they react. The products lie above this saddle, so the whole step can be far slower.", "rates": [{"celsius": 100, "log10_per_second": {"r²SCAN+rVV10": 9.5, "CCSD(T) on a cluster": 6.8, "HSE06-D3(BJ)": 8.6, "rev-vdW-DF2": 9.9, "RPBE": null, "ωB97M-V on a cluster": 7.4}, "spread_in_decades": 3.1}, {"celsius": 200, "log10_per_second": {"r²SCAN+rVV10": 10.1, "CCSD(T) on a cluster": 8.0, "HSE06-D3(BJ)": 9.4, "rev-vdW-DF2": 10.5, "RPBE": null, "ωB97M-V on a cluster": 8.4}, "spread_in_decades": 2.5}, {"celsius": 300, "log10_per_second": {"r²SCAN+rVV10": 10.5, "CCSD(T) on a cluster": 8.7, "HSE06-D3(BJ)": 9.9, "rev-vdW-DF2": 10.8, "RPBE": null, "ωB97M-V on a cluster": 9.1}, "spread_in_decades": 2.1}, {"celsius": 400, "log10_per_second": {"r²SCAN+rVV10": 10.7, "CCSD(T) on a cluster": 9.3, "HSE06-D3(BJ)": 10.2, "rev-vdW-DF2": 11.0, "RPBE": null, "ωB97M-V on a cluster": 9.6}, "spread_in_decades": 1.7}]}, {"of": "Backwards from the path's end over the saddle. The molecule can desorb instead, so this doesn't rank gases by how readily they react.", "rates": [{"celsius": 100, "log10_per_second": {"r²SCAN+rVV10": 6.7, "CCSD(T) on a cluster": 3.7, "HSE06-D3(BJ)": 5.8, "rev-vdW-DF2": 6.7, "RPBE": null, "ωB97M-V on a cluster": 4.6}, "spread_in_decades": 3.0}, {"celsius": 200, "log10_per_second": {"r²SCAN+rVV10": 7.7, "CCSD(T) on a cluster": 5.4, "HSE06-D3(BJ)": 7.0, "rev-vdW-DF2": 7.7, "RPBE": null, "ωB97M-V on a cluster": 6.1}, "spread_in_decades": 2.3}, {"celsius": 300, "log10_per_second": {"r²SCAN+rVV10": 8.3, "CCSD(T) on a cluster": 6.4, "HSE06-D3(BJ)": 7.8, "rev-vdW-DF2": 8.3, "RPBE": null, "ωB97M-V on a cluster": 7.0}, "spread_in_decades": 1.9}, {"celsius": 400, "log10_per_second": {"r²SCAN+rVV10": 8.8, "CCSD(T) on a cluster": 7.1, "HSE06-D3(BJ)": 8.3, "rev-vdW-DF2": 8.8, "RPBE": null, "ωB97M-V on a cluster": 7.7}, "spread_in_decades": 1.7}]}]}, "notes": ["HSE06-D3(BJ)'s exact exchange is on VASP's coarser grid (PRECFOCK = Fast). "], "states": {"about": "All of these are r²SCAN+rVV10's, unless a key names another method. An atom's number is its place in the cell, and a bonded neighbour is any atom within about 1.3 times the sum of the covalent radii, which at a saddle can be a mere contact. Energies count from the surface before the step, with any arriving gas far away. An imaginary wavenumber is from DFT's curvature along a direction that the optimiser's model gave, so its size is roughly a lower limit. Stiff vibrations are the harmonic ones above 1300 cm⁻¹, of the atoms around the reacting bonds alone. A slab's gap and edges are those of the whole thin slab at its k-points, surface states and underside included, so they aren't the material's own. Where a molecule has no bound empty level, its LUMO is a state of its box. The dipole is the whole cell's, and is positive where its positive end is on top. Bader's charges are from VASP's smooth valence density, in basins that critic2 found, and in tests lay up to 0.23 e from those of our DFT code (about 6% of Si's, and 10% of H's). ", "in_order": [{"state": "the surface before the step", "is": "a minimum", "lengths_Å": {"H108–Cl113": 3.95, "O104–H108": 0.97, "B112–Cl113": 1.77}, "stiff_vibrations_per_cm": [1374, 3757], "bonded_neighbours_Å": {"O104": "H108 0.97, Si81 1.62", "H108": "O104 0.97", "B112": "O98 1.33, Cl114 1.75, Cl113 1.77", "Cl113": "B112 1.77"}, "bader_charges_e": {"O104": -1.48, "H108": 0.69, "B112": 2.2, "Cl113": -0.69}, "gap_eV": {"r²SCAN+rVV10": 6.6, "HSE06-D3(BJ)": 7.48}, "band_edges_from_the_vacuum_eV": {"r²SCAN+rVV10": {"highest_filled": -8.25, "lowest_empty": -1.65}, "HSE06-D3(BJ)": {"highest_filled": -8.95, "lowest_empty": -1.47}}, "dipole_e_Å": -0.2}, {"state": "the arriving gas", "is": "a molecule of H₂O₂", "lengths_Å": {"O115–H117": 0.97}, "stiff_vibrations_per_cm": [1327, 1430, 3727, 3729], "bonded_neighbours_Å": {"O115": "H117 0.97, O116 1.45", "H117": "O115 0.97"}, "bader_charges_e": {"O115": -0.61, "H117": 0.61}, "homo_lumo_gap_eV": {"r²SCAN+rVV10": 5.93, "HSE06-D3(BJ)": 7.35}}, {"state": "the path's start", "is": "a minimum", "energy_eV": -0.89, "lengths_Å": {"B112–O115": 1.6, "H117–O104": 1.5, "H108–Cl113": 2.6, "O115–H117": 1.03, "O104–H108": 0.97, "B112–Cl113": 1.89}, "stiff_vibrations_per_cm": [1493, 1511, 2631, 3467, 3691], "bonded_neighbours_Å": {"O104": "H108 0.97, Si81 1.65", "H108": "O104 0.97", "B112": "O98 1.39, O115 1.60, Cl114 1.80, Cl113 1.89", "Cl113": "B112 1.89", "O115": "H117 1.03, O116 1.45, B112 1.60", "H117": "O115 1.03"}, "bader_charges_e": {"O104": -1.44, "H108": 0.67, "B112": 2.23, "Cl113": -0.71, "O115": -0.83, "H117": 0.69, "sum over the atoms from the gas": -0.05}, "gap_eV": {"r²SCAN+rVV10": 5.27, "HSE06-D3(BJ)": 6.59}, "dipole_e_Å": -0.42}, {"state": "the saddle", "is": "a saddle", "energy_eV": -0.58, "lengths_Å": {"B112–O115": 1.44, "H117–O104": 1.06, "H108–Cl113": 1.74, "O115–H117": 1.42, "O104–H108": 1.09, "B112–Cl113": 2.34}, "angles_deg": {"H117–O115–B112": 113, "Cl113–B112–O115": 100, "O115–H117–O104": 162, "H108–O104–H117": 94, "O104–H108–Cl113": 156, "B112–Cl113–H108": 85}, "imaginary_wavenumber_per_cm": 224, "stiff_vibrations_per_cm": [1499, 1563, 1822, 2338, 3518], "bonded_neighbours_Å": {"O104": "H117 1.06, H108 1.09, Si81 1.68", "H108": "O104 1.09", "B112": "O98 1.38, O115 1.44, Cl114 1.76, Cl113 2.34", "Cl113": "B112 2.34", "O115": "B112 1.44, O116 1.45", "H117": "O104 1.06"}, "bader_charges_e": {"O104": -1.44, "H108": 0.62, "B112": 2.24, "Cl113": -0.62, "O115": -0.86, "H117": 0.69}, "gap_eV": {"r²SCAN+rVV10": 5.51, "HSE06-D3(BJ)": 6.62}, "dipole_e_Å": -0.65}, {"state": "the path's end", "is": "a minimum", "energy_eV": -0.98, "lengths_Å": {"B112–O115": 1.38, "H117–O104": 0.98, "H108–Cl113": 1.32, "O115–H117": 1.76, "O104–H108": 1.71, "B112–Cl113": 3.52}, "stiff_vibrations_per_cm": [1331, 1531, 2340, 3437, 3466], "bonded_neighbours_Å": {"O104": "H117 0.98, Si81 1.63", "H108": "Cl113 1.32", "B112": "O98 1.36, O115 1.38, Cl114 1.74", "Cl113": "H108 1.32", "O115": "B112 1.38, O116 1.45", "H117": "O104 0.98"}, "bader_charges_e": {"O104": -1.49, "H108": 0.4, "B112": 2.28, "Cl113": -0.42, "O115": -0.88, "H117": 0.72}, "gap_eV": {"r²SCAN+rVV10": 5.57, "HSE06-D3(BJ)": 6.92}, "dipole_e_Å": -0.42}, {"state": "the surface after the step", "is": "a minimum", "lengths_Å": {"B112–O115": 1.37, "H117–O104": 0.97, "O115–H117": 1.83}, "stiff_vibrations_per_cm": [1334, 1538, 3439, 3615], "bonded_neighbours_Å": {"O104": "H117 0.97, Si81 1.61", "B112": "O98 1.36, O115 1.37, Cl114 1.74", "O115": "B112 1.37, O116 1.45", "H117": "O104 0.97"}, "bader_charges_e": {"O104": -1.5, "B112": 2.27, "O115": -0.88, "H117": 0.7}, "gap_eV": {"r²SCAN+rVV10": 5.51, "HSE06-D3(BJ)": 6.78}, "band_edges_from_the_vacuum_eV": {"r²SCAN+rVV10": {"highest_filled": -7.32, "lowest_empty": -1.81}, "HSE06-D3(BJ)": {"highest_filled": -8.36, "lowest_empty": -1.58}}, "dipole_e_Å": -0.27}, {"state": "the leaving gas", "is": "a molecule of HCl", "lengths_Å": {"H108–Cl113": 1.28}, "stiff_vibrations_per_cm": [2969], "bonded_neighbours_Å": {"H108": "Cl113 1.28", "Cl113": "H108 1.28"}, "bader_charges_e": {"H108": 0.28, "Cl113": -0.28}, "homo_lumo_gap_eV": {"r²SCAN+rVV10": 7.8, "HSE06-D3(BJ)": 8.31}}]}, "structures": {"about": "Positions in Å of the reacting groups and the atoms that hold them, with the vacuum along +z. The slab is periodic in its plane, so two bonded atoms may be printed a cell apart. The minima and saddles are r²SCAN+rVV10's.", "the path's start": "Si81 5.07 12.38 12.73; O98 1.46 11.31 13.75; O104 4.90 11.68 14.22; H108 4.70 12.28 14.96; B112 1.78 10.87 15.03; Cl113 2.34 12.34 16.07; Cl114 0.59 9.80 15.87; O115 3.10 10.00 14.75; O116 3.68 9.33 15.90; H117 3.85 10.64 14.46; H118 4.15 8.63 15.40", "the saddle": "Si81 5.08 12.40 12.71; O98 1.38 11.21 13.82; O104 4.84 11.77 14.25; H108 4.21 12.38 14.90; B112 1.93 10.76 15.01; Cl113 2.78 12.79 15.81; Cl114 0.90 10.22 16.33; O115 3.15 10.06 14.74; O116 3.75 9.41 15.90; H117 4.21 10.92 14.34; H118 4.22 8.70 15.41", "the path's end": "Si81 5.10 12.39 12.77; O98 1.29 11.04 13.92; O104 4.95 11.78 14.28; H108 4.04 12.79 15.31; B112 1.79 10.38 14.99; Cl113 3.18 13.42 16.08; Cl114 0.90 10.16 16.47; O115 3.06 9.89 14.80; O116 3.60 9.09 15.88; H117 4.37 11.00 14.39; H118 4.20 8.54 15.34"}, "run_times": ["search for the lowest product with the learned potential PET-MAD and D3(BJ), 2 runs (116 to 118 atoms): 530 to 557 s each on 16 vCPUs (AMD EPYC).", "first guesses at the step's saddles with the learned potential PET-MAD and D3(BJ), 2 runs (116 to 118 atoms): 339 to 419 s each on 16 vCPUs (AMD EPYC).", "relaxations with a learned potential, and not DFT, 3 runs (114 to 118 atoms): 17 to 53 s each on one shared H100.", "checks of the proposed structures with the learned potential PET-MAD and D3(BJ), 3 runs (116 to 118 atoms): 54 to 431 s each on 8 vCPUs (AMD EPYC).", "search for the step's paths with the learned potential PET-MAD and D3(BJ) (118 atoms): 3,590 s on 16 vCPUs (AMD EPYC).", "searches for saddles and their ends with a learned potential, and not DFT, 3 runs (118 atoms): 18 to 179 s each on one shared H100.", "single points of a molecule or a capped cluster in HSE06-D3(BJ), ωB97M-V, r²SCAN+rVV10, in a triple-zeta basis, in PySCF, 7 runs (2 to 15 atoms): 9 to 108 s each on 8 vCPUs (AMD EPYC, Intel Xeon).", "CCSD(T) of a molecule or a capped cluster in a triple-zeta basis, with MP2 in a quadruple-zeta one, in PySCF, 3 runs (2 to 11 atoms): 6 to 108 s each on 8 vCPUs (AMD EPYC, Intel Xeon).", "CCSD(T) of a molecule or a capped cluster in a triple-zeta basis, with MP2 in a quadruple-zeta one, in PySCF, 4 runs (13 to 15 atoms): 148 to 366 s each on 16 vCPUs (Intel Xeon)."]}